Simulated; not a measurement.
{"formula": "CaGeO3", "space_group": "Pnma", "property": "point defect", "of": {"defect": "Ge vacancy"}, "method": {"name": "r²SCAN supercell at one k-point, searched from several starting structures in PBEsol, corrected for its size, and set against HSE06's band edges", "program": "VASP 6.6.1, with our DFT code for the band edges and the permittivity, and pydefect 0.10.1 for the correction", "known_error": "This sort of defect wasn't checked systematically, but donors' levels deeper than 0.1 eV were 0.4 eV from measured ones on average, and anion vacancies' 0.6 eV, and localised holes were up to 0.8 eV too deep; formation energies were 0.5 eV off for Schottky and Frenkel pairs, nearly all in halides, and a like calculation of neutral oxygen vacancies was 0.8 eV off."}, "notes": ["Charges from +4 to −4 were calculated, in a supercell of 80 atoms whose images lie 10.5 Å apart. There, at one mean-value k-point, away from Γ, VASP relaxed 82 defect structures with PBEsol, and then, with r²SCAN, the best at each charge that the defect held. A relaxation stops, often at its first step in the second functional, once it is predicted to gain under 4 meV more in the first or 8 meV in the second, and that gain is counted. One that runs out of steps may have up to 50 meV left. The size correction (after Kumagai and Oba) uses a static permittivity of 17.1 to 19.0 by axis.", "At a charge of −2 or above, the vacancy's holes can bond the anions around it in many ways. So further starting structures brought those anions together, or moved one towards the empty site. The most promising new structures, if any, were also relaxed in r²SCAN, and count where it finds them clearly lower. A still lower one isn't ruled out.", "The remaining notes are on the crystal's structure and ground state.", "A real form can lie above another if it is made at high pressure or temperature. DFT can also misrank two forms, as r²SCAN puts rutile above anatase, and hcp Co above bcc.", "The gap in r²SCAN is typically 20 to 30% too narrow, by our tests."], "caution": "Some of these results are doubtful; see the notes after them.", "values": {"host_band_gap_eV": 3.88, "stable_charges": null, "transition_levels": [{"charges": "-2/-3", "above_valence_band_eV": null, "below_conduction_band_eV": null}, {"charges": "-3/-4", "above_valence_band_eV": 2.05, "below_conduction_band_eV": 1.83, "kind": "hole localised at the defect"}], "formation_energy_with_fermi_level_at_valence_band_top_eV": {"+3": 2.97, "+2": 4.08, "0": 6.48, "-2": null, "-3": 11.51, "-4": 13.56}, "formation_energy_with_fermi_level_in_mid_gap_eV": 5.68, "growth_for_these_energies": {"favours_the_defect": "most", "chemical_potentials_from_elements_at_0_K_eV": {"Ge": -3.44}, "in_equilibrium_with": ["the phases into which the crystal would decompose, in its place", "O₂ gas at 1000 K and 1 bar", "solid CaGe₂O₅ from the Materials Project", "solid Ca₂GeO₄ from the Materials Project"]}, "opposite_growth": {"chemical_potentials_from_elements_at_0_K_eV": {"Ge": 0.0}, "in_equilibrium_with": ["the phases into which the crystal would decompose, in its place", "elemental Ge"], "adds_to_formation_energy_eV": 3.45}, "unpaired_electrons": {"-3": 1, "-4": 0}, "capture_of_a_carrier": {"charge_before": -3, "captures": "electron", "zero_phonon_line_eV": 1.83, "relaxation_energy_eV": 1.23, "mean_phonon_energy_meV": 59, "huang_rhys_factor": 20.9, "classical_barrier_to_nonradiative_capture_eV": 0.07, "emission_peak_if_radiative_eV": null, "emission_width_at_300_K_eV": null}}, "structure": {"cell": {"a": 5.285, "b": 7.449, "c": 5.261}, "sites": [["Ca", "4c", 0.035, 0.25, 0.493], ["Ge", "4a", 0, 0, 0], ["O", "4c", 0.4882, 0.25, 0.5676], ["O", "8d", 0.2145, 0.5351, 0.7136]], "relaxed_in": "r²SCAN", "starting_structure": "a calculated one from the Materials Project"}, "ground_state": {"method": "r²SCAN", "program": "our DFT code", "energy_above_hull_meV_per_atom": 65, "magnetic_order": "none"}, "notes_on_the_results": {"notes": ["Aligned by the mean electrostatic potential, HSE06's valence-band top lies 0.83 eV below r²SCAN's, and its conduction-band bottom 0.21 eV above r²SCAN's, whose gap is 2.85 eV with the supercell's settings. Unless it is said below, a deep level stays put while those edges move, so its depth changes by that edge's shift.", "The level (−2/−3) isn't given: a further hole may well be held like the one before it, but this method can't show how deeply. At the level (−3/−4) the hole is localised on a single O (one with 4 Ca and 1 Ge neighbours). Its energy is taken from the orbital that it empties, in the distorted cell with that orbital filled, since r²SCAN would spread it out, and moves with the valence-band top from r²SCAN to HSE06.", "At a charge of −4, its 6 nearest O (at first 1.90 Å away) move about 0.15 Å outwards. At a charge of 0, one O atom nearby moves 1.6 Å, and then has 2 O at 1.44 to 1.48 Å. At a charge of +2, one O atom nearby moves 1.7 Å, into the empty site, and then has 2 O at 1.41 to 1.47 Å, while one other O atom moves 1.2 Å, and 4 atoms have between them formed 3 O–O bonds of 1.41 to 1.47 Å. At a charge of +3, with one unpaired electron and 75% of the atoms' spin on two O, one O atom nearby moves 1.6 Å, and then has 2 O at 1.46 Å, while one other O atom moves 1.3 Å, and 5 atoms have between them formed 3 O–O bonds of 1.38 to 1.47 Å. At a charge of −3 the defect has the localised hole. 65% of its orbital is on one O, with 19% on another O nearby. The first O's bond to Ge, of 1.77 Å, lengthens by 0.06 Å, and its 4 bonds to Ca, of 2.24 to 2.90 Å, lengthen by between 0.01 and 0.28 Å.", "At a charge of +4 it or the atoms near it can rearrange, but the best such structure that was found misses being stable by 0.08 eV where it comes nearest: one O atom nearby moves 1.7 Å, into the empty site, and then has 2 O at 1.32 to 1.45 Å, while one other O atom moves 1.4 Å, and 5 atoms have between them formed 3 O–O bonds of 1.32 to 1.45 Å.", "These energies put the crystal 56 meV per atom above its competing phases of other formulas, so it is taken as level with them, which narrows the chemical potentials' range or fixes them.", "At a charge of −3 the defect can capture an electron from the conduction-band bottom, which frees 1.83 eV. The atoms then move, by 2.4 amu^½ Å in mass-weighted distance, and give 1.23 eV to phonons, so the emission peaks at 0.61 eV. Of that relaxation, 0.36 eV is the correction for the cell's size, mostly for the ions' polarisation beyond it. The motion and its forces are only those within the cell. By the forces that set off that motion, the phonons' mean energy is 59 meV, and so the Huang–Rhys factor is 21. That makes the band 0.63 eV wide at half its height in the cold, and 0.70 eV at 300 K. The two states' parabolas cross 0.07 eV up, which is the classical barrier to capture without light. Any error in HSE06's gap passes into these energies. Stiff modes rule the phonons' mean energy, so the Huang–Rhys factor is a lower bound. By these energies so much of what the capture frees goes to phonons that it would hardly give light, so its peak and width are only for information. In our tests in GaN, this method's emission peaks were 0.15 to 0.9 eV too low.", "These further numbers aren't settled. States at a charge of +1 and −2 aren't counted, since this method can't put a further, loosely held hole on the same footing as the trapped first one. If they are counted, then by r²SCAN's own states, at +4, +3, +2, +1, 0, −1, −2, −3 and −4, without the trapped one, (+2/+1) lies 1.16 eV above the valence-band top, (+1/0) lies 1.23 eV above the valence-band top, the metastable (−2/−3) lies 1.60 eV above the valence-band top and (0/−3) lies 1.75 eV above the valence-band top.", "By this method a hole also traps itself in the perfect crystal, by 0.39 eV, so no more than the rest of its depth binds it to the defect. Whether a charge more positive than −2 is stable isn't known, since that turns on an energy that this method can't give.", "These numbers aren't settled, and are only for information. The charges that came out stable are +3, +2, 0, −3 and −4. With the Fermi level at the valence-band top, the formation energy came out at 3.05 eV at a charge of +4, 8.26 eV at −1 and 11.26 eV or less at −2. A bound isn't a run's energy, but that of the next charge with a weakly bound carrier added. Counted from the valence-band top, the runs put the level (+3/+2) at 1.11 eV, the level (+2/0) at 1.20 eV and the level (0/−3) at 1.68 eV.", "O₂ is taken as no richer than at 1000 K and 1 bar, and all else is at 0 K. With the Fermi level less than 0.49 eV below the conduction-band bottom its energy is below zero, so it would form until it had pushed the Fermi level back. No growth is in equilibrium with so unstable a crystal. Its own atoms' chemical potentials are on average 0.06 eV higher than those that are used, and one element's may be many times that, which would shift the formation energies, but not the levels.", "The size correction reaches 2.7 eV, so the energy at a charge of −4 is less sure. Only the nearest neighbours are listed, so longer bonds may be left out. HSE06 often makes so wide a gap too narrow, by a few tenths of an eV or, in the widest, by over 2 eV, so levels may lie further from one edge or both than is given, and one just inside the true gap may be missed. The edges' error also passes into the formation energies of charged states, and of those with a shallow or localised carrier.", "The remaining notes are on the crystal's structure and ground state.", "The crystal lies 65 meV per atom above another structure of this formula, one from the Materials Project in space group I4_1/a."]}, "run_times": {"this_property": ["Our DFT code, r²SCAN single point (20 atoms, 54 k-points): 9 s on 4 vCPUs (AMD EPYC).", "Our DFT code, HSE06 single point (20 atoms, 54 k-points): 46 s on 16 vCPUs (AMD EPYC).", "Our DFT code, r²SCAN single point with band energies (20 atoms, 96 k-points, bands at 4 k-points): 15 s on 4 vCPUs (AMD EPYC).", "Our DFT code, r²SCAN DFPT Γ-point phonons, permittivity and Born charges with their ground state (20 atoms, 72 k-points, further k-points of its own for the field's response): 61 s on 16 vCPUs (AMD EPYC).", "pydefect, finite-size charge corrections, 88 runs: 1 to 3 s each on 4 vCPUs, summing to 3.0 min.", "Its runs, timed or not, include those on the perfect crystal, and any on an element, but not those behind its hull of competing phases."]}}